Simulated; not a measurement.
{"material": "amorphous SiO₂/largely crystalline HfO₂ with an oxide layer of 75% Pa and 25% B", "family": "dipole layers between amorphous silica and largely crystalline hafnia", "design": {"dopant": "B", "codopant": "Pa", "share": 75}, "added_cations_1e14_per_cm2": {"B": 1.81, "Pa": 5.44}, "method": "Learned potentials made this structure. NEP89 quenched the two films, and PET-MAD relaxed them, and then, with every mass set to 25 u, melted the middle of the stack at 5000 K, held it at 3200 K for 4.5 ps, cooled it to 1400 K in 9 ps and then to 100 K, and relaxed it. r²SCAN at 500 eV (PAW, Γ point, dipole correction) then relaxed it for up to 12 steps, towards 0.12 eV/Å. Atoms tagged 0 stayed where the potentials put them, and those tagged 2 moved as one body. The undoped stacks' and crystalline oxides' values were calculated beforehand in the DFT code, with the same PAW files. A threshold shift is the vacuum step of a blank, which is the same stack with a layer of HfO₂, less this stack's.", "check_against_measurements": "This method missed its check: for six elements, differences between mean shifts were 0.32 V off, where 0.25 was allowed and predicting no change gives 0.44. That supports a large change's direction, and not its size. The other quantities are unchecked. No measured shift was compared for B. No measured shift was compared for Pa.", "limits": "There is no silicon channel, gate metal or fixed charge, and the layer was put at the interface by hand. The potentials have no explicit long-range electrostatics. PET-MAD's energies favour large dipoles more than r²SCAN's do, so it probably exaggerates differences between layers. The slab's free faces can set its gap. The melt's height is fixed by an assumed volume for each oxide, which the added thickness mostly repeats.", "note": "This is one small glass. Its step scatters from glass to glass by 0.6 to 1.2 V, depending on the layer, so only the mean of many is a prediction. A state's shares are as the DFT code divides it among the atoms, and another division would give other shares.", "zero_of_the_shifts": "The blank only adds HfO₂ to HfO₂, which should shift nothing, yet its vacuum step lies 0.26 ± 0.05 V from that of the stack with no layer, for an unknown cause. So the zero of these shifts is unsure by about that much, and those from the blank were mostly more negative than the measured ones. This layer's mean shift is negative from the blank and positive from the stack with no layer, so the calculation doesn't show which way it moves a threshold.", "threshold_shift_of_all_cells_V": {"mean": -0.244, "standard_error": 0.064, "cells": 126, "mean_from_the_stack_with_no_layer": 0.022}, "r2SCAN": {"vacuum_step_hafnia_less_silica_eV": -1.48, "slab_gap_eV": 2.918, "highest_filled_state_shares": {"O": 0.79, "Si": 0.0, "Hf": 0.01, "Pa": 0.2, "B": 0.0}, "lowest_empty_state_shares": {"O": 0.16, "Si": 0.0, "Hf": 0.04, "Pa": 0.8, "B": 0.0}, "threshold_shift_V": 0.511, "largest_force_left_eV_per_angstrom": 0.328, "dopants": {"B": {"effective_coordination_number": 2.97, "oxygen_bond_angstrom": 1.382, "share_of_its_oxygens_on_Si": 0.0, "share_of_its_oxygens_on_Hf": 0.6}, "Pa": {"effective_coordination_number": 4.87, "oxygen_bond_angstrom": 2.138, "share_of_its_oxygens_on_Si": 0.14, "share_of_its_oxygens_on_Hf": 0.69}}, "Si_O_Si_bridges": 46, "oxygens_on_one_Si": 4, "O_O_bonds": 0}, "structure_from_the_learned_potentials": {"cell_angstrom": [10.5, 10.5, 30.0], "elements": "O O O Si O O Si O O Si Si Si O O Si Si O Si O Si O Si Si Si O O Si O Si O O O Si Si O O Si O O Si O O Si O O O O O O O O O O Si O Si Si O O Si O O O O O O O O Si O O O O Hf Hf O O O O O O O O Hf Hf O O Hf O O O Hf O O O O Hf Hf O O O O Hf O Hf O O O Hf O Hf Hf O O O O O Hf Hf Hf O O O Hf Hf O O Hf O Hf O O O Hf O Hf O O O O Hf O Hf O O Pa Pa Pa O O B O O O O B O O Pa Pa O O O O O Pa O O O O", "tags": "01101111001111000100001000001101110101111011110100001100111001111000101021211221222121121211111111222211122221221211122112212211122222112112221111111111111111111111111111", "positions_angstrom": [[9.99, 1.163, 5.608], [6.658, 1.366, 10.985], [2.982, 10.349, 13.057], [6.334, 0.602, 7.398], [10.451, 8.408, 9.53], [8.135, 5.294, 12.587], [8.877, 4.051, 13.267], [0.512, 9.405, 11.72], [8.33, 4.993, 8.101], [7.31, 4.896, 9.365], [0.053, 1.669, 9.478], [4.171, 8.544, 10.066], [8.298, 9.796, 11.044], [0.728, 2.626, 10.572], [10.016, 8.405, 7.989], [2.273, 7.023, 7.218], [2.165, 5.665, 6.32], [7.833, 6.605, 11.752], [5.89, 4.426, 8.684], [10.462, 2.546, 6.397], [2.137, 4.033, 8.389], [7.879, 7.685, 6.175], [3.985, 4.248, 11.925], [8.198, 4.75, 6.484], [9.816, 9.944, 7.488], [5.176, 10.099, 6.846], [4.969, 8.501, 7.068], [7.59, 0.715, 6.38], [6.81, 2.836, 11.616], [7.467, 6.276, 10.187], [8.616, 7.689, 7.612], [5.309, 3.314, 12.041], [1.08, 3.809, 11.606], [9.366, 9.172, 12.104], [2.608, 6.528, 8.743], [7.536, 3.736, 10.465], [9.007, 10.452, 6.163], [2.547, 3.589, 12.328], [3.791, 4.663, 10.361], [7.723, 0.5, 10.149], [7.797, 2.029, 16.161], [3.49, 7.952, 6.624], [4.894, 7.005, 12.406], [9.069, 7.598, 11.944], [9.01, 1.411, 9.839], [7.506, 9.424, 15.934], [8.546, 9.016, 5.411], [10.37, 3.957, 12.63], [6.987, 0.029, 8.763], [0.841, 7.789, 7.267], [8.214, 6.169, 5.641], [1.482, 3.083, 6.037], [4.253, 7.19, 10.935], [4.472, 9.845, 12.745], [6.249, 7.796, 6.33], [5.566, 3.624, 7.285], [2.464, 5.126, 9.552], [6.48, 7.203, 12.381], [0.969, 0.345, 9.527], [2.477, 4.132, 6.805], [10.492, 2.224, 7.98], [7.844, 2.799, 12.888], [4.767, 9.656, 11.115], [2.597, 8.936, 9.887], [4.327, 5.559, 12.87], [5.664, 2.043, 7.598], [4.088, 3.887, 6.657], [4.992, 8.235, 8.657], [1.084, 9.391, 10.181], [6.736, 4.058, 6.237], [1.268, 5.143, 10.653], [9.41, 3.754, 6.054], [3.481, 0.269, 22.575], [6.078, 2.067, 18.878], [2.068, 5.525, 23.06], [4.339, 5.979, 16.5], [2.224, 9.103, 20.877], [8.689, 2.027, 24.54], [8.691, 9.023, 24.541], [2.81, 5.532, 21.06], [0.953, 0.276, 22.775], [6.204, 3.777, 22.775], [0.631, 9.026, 24.587], [1.078, 9.095, 18.7], [9.985, 0.275, 24.167], [2.319, 1.966, 20.915], [4.91, 3.898, 18.961], [2.069, 9.025, 23.06], [9.776, 5.63, 17.222], [8.69, 5.527, 24.542], [5.665, 0.188, 13.429], [1.053, 2.092, 19.152], [7.537, 2.085, 20.794], [2.069, 8.147, 14.868], [10.419, 8.495, 17.266], [7.226, 5.496, 16.516], [3.326, 7.366, 20.466], [8.787, 3.789, 20.272], [8.732, 7.27, 22.582], [3.439, 9.023, 24.533], [8.733, 0.271, 22.584], [0.63, 2.026, 24.588], [0.841, 5.385, 18.469], [2.297, 0.386, 18.939], [3.51, 0.576, 17.152], [6.205, 0.278, 22.774], [3.48, 3.773, 22.577], [0.952, 3.775, 22.772], [4.732, 7.275, 24.162], [10.01, 5.589, 20.128], [7.321, 9.026, 23.068], [2.067, 2.026, 23.059], [10.33, 0.414, 18.7], [5.878, 2.026, 24.588], [1.872, 3.938, 19.475], [4.767, 8.967, 20.608], [0.684, 1.564, 14.048], [4.732, 0.274, 24.16], [9.985, 3.775, 24.166], [8.97, 3.647, 16.696], [4.823, 1.94, 20.509], [0.954, 7.275, 22.774], [6.206, 7.277, 22.777], [3.552, 3.684, 20.474], [4.732, 3.775, 24.161], [5.879, 5.525, 24.589], [4.847, 0.109, 18.748], [6.178, 8.997, 19.152], [7.751, 7.446, 18.718], [7.319, 2.027, 23.067], [3.438, 2.024, 24.53], [3.439, 5.527, 24.532], [0.632, 5.524, 24.586], [9.985, 7.275, 24.166], [9.418, 9.808, 13.566], [8.766, 7.136, 20.461], [3.482, 7.271, 22.575], [2.951, 8.89, 17.648], [7.507, 8.953, 20.89], [8.73, 3.774, 22.584], [7.32, 5.526, 23.068], [5.879, 9.028, 24.588], [3.66, 0.216, 20.478], [1.769, 7.104, 19.088], [1.858, 0.17, 16.034], [6.599, 0.608, 15.363], [3.85, 7.907, 15.974], [5.912, 5.734, 18.002], [8.98, 4.241, 14.824], [7.551, 3.56, 18.576], [2.238, 3.445, 16.586], [1.972, 4.705, 16.964], [4.579, 9.999, 15.766], [0.028, 2.507, 16.166], [5.292, 1.764, 16.971], [0.925, 2.361, 15.139], [9.464, 7.303, 14.736], [10.1, 2.124, 20.667], [8.959, 0.261, 20.308], [1.138, 10.002, 14.224], [10.085, 3.476, 18.553], [5.622, 8.017, 17.439], [10.057, 8.751, 20.156], [7.331, 0.223, 18.832], [2.147, 3.008, 15.271], [8.732, 7.449, 16.415], [7.573, 5.461, 20.908], [2.543, 2.431, 17.521], [4.994, 6.624, 19.629], [4.47, 8.249, 13.392]]}, "structure_after_r2SCAN": {"cell_angstrom": [10.5, 10.5, 30.0], "elements": "O O O Si O O Si O O Si Si Si O O Si Si O Si O Si O Si Si Si O O Si O Si O O O Si Si O O Si O O Si O O Si O O O O O O O O O O Si O Si Si O O Si O O O O O O O O Si O O O O Hf Hf O O O O O O O O Hf Hf O O Hf O O O Hf O O O O Hf Hf O O O O Hf O Hf O O O Hf O Hf Hf O O O O O Hf Hf Hf O O O Hf Hf O O Hf O Hf O O O Hf O Hf O O O O Hf O Hf O O Pa Pa Pa O O B O O O O B O O Pa Pa O O O O O Pa O O O O", "tags": "01101111001111000100001000001101110101111011110100001100111001111000101021211221222121121211111111222211122221221211122112212211122222112112221111111111111111111111111111", "positions_angstrom": [[9.99, 1.163, 5.608], [6.64, 1.323, 10.964], [2.811, 10.343, 12.956], [6.334, 0.602, 7.398], [10.439, 8.409, 9.528], [8.058, 5.178, 12.576], [8.876, 3.954, 13.222], [0.44, 9.408, 11.68], [8.33, 4.993, 8.101], [7.31, 4.896, 9.365], [0.063, 1.651, 9.473], [4.159, 8.526, 10.056], [8.217, 9.703, 11.057], [0.72, 2.612, 10.578], [10.016, 8.405, 7.989], [2.273, 7.023, 7.218], [2.165, 5.665, 6.32], [7.773, 6.534, 11.808], [5.89, 4.426, 8.684], [10.462, 2.546, 6.397], [2.137, 4.033, 8.389], [7.879, 7.685, 6.175], [3.997, 4.23, 11.9], [8.198, 4.75, 6.484], [9.816, 9.944, 7.488], [5.176, 10.099, 6.846], [4.969, 8.501, 7.068], [7.59, 0.715, 6.38], [6.83, 2.804, 11.558], [7.388, 6.243, 10.235], [8.616, 7.689, 7.612], [5.34, 3.321, 11.992], [1.086, 3.811, 11.591], [9.316, 9.043, 12.047], [2.608, 6.528, 8.743], [7.568, 3.681, 10.398], [9.007, 10.452, 6.163], [2.554, 3.575, 12.319], [3.791, 4.651, 10.345], [7.716, 0.447, 10.157], [7.25, 2.098, 16.064], [3.49, 7.952, 6.624], [4.854, 7.0, 12.397], [9.076, 7.467, 11.896], [9.049, 1.305, 9.879], [7.163, 9.447, 15.991], [8.546, 9.016, 5.411], [10.378, 3.988, 12.611], [6.987, 0.029, 8.763], [0.841, 7.789, 7.267], [8.214, 6.169, 5.641], [1.482, 3.083, 6.037], [4.259, 7.167, 10.91], [4.32, 9.826, 12.725], [6.249, 7.796, 6.33], [5.566, 3.624, 7.285], [2.467, 5.125, 9.544], [6.442, 7.2, 12.428], [1.014, 0.346, 9.508], [2.477, 4.132, 6.805], [10.492, 2.224, 7.98], [7.9, 2.702, 12.783], [4.715, 9.645, 11.123], [2.579, 8.9, 9.894], [4.311, 5.542, 12.855], [5.664, 2.043, 7.598], [4.088, 3.887, 6.657], [4.992, 8.235, 8.657], [1.078, 9.391, 10.161], [6.736, 4.058, 6.237], [1.272, 5.142, 10.644], [9.41, 3.754, 6.054], [2.693, 0.026, 22.511], [5.353, 1.884, 19.069], [1.28, 5.283, 22.996], [3.908, 5.768, 16.483], [1.468, 8.871, 20.813], [7.901, 1.784, 24.476], [7.903, 8.78, 24.477], [2.134, 5.309, 20.936], [0.165, 0.033, 22.711], [5.416, 3.534, 22.711], [-0.157, 8.784, 24.523], [0.392, 8.883, 18.589], [9.197, 0.032, 24.103], [1.486, 1.668, 20.831], [4.183, 3.794, 19.069], [1.281, 8.783, 22.996], [9.265, 5.566, 17.15], [7.902, 5.284, 24.478], [5.423, 0.195, 13.505], [0.197, 1.894, 18.881], [6.744, 1.84, 20.756], [1.779, 8.197, 14.742], [9.827, 8.289, 17.11], [6.779, 5.149, 16.585], [2.641, 7.165, 20.408], [8.03, 3.603, 20.265], [7.944, 7.027, 22.519], [2.651, 8.781, 24.469], [7.945, 0.028, 22.52], [-0.157, 1.784, 24.524], [0.145, 5.239, 18.538], [1.538, 0.152, 18.814], [2.93, 0.408, 17.199], [5.417, 0.035, 22.711], [2.692, 3.53, 22.513], [0.164, 3.533, 22.708], [3.944, 7.033, 24.098], [9.274, 5.392, 20.164], [6.533, 8.784, 23.004], [1.279, 1.784, 22.996], [9.56, 0.142, 18.625], [5.091, 1.783, 24.524], [0.854, 3.68, 19.617], [4.011, 8.791, 20.675], [0.255, 1.603, 14.293], [3.944, 0.032, 24.096], [9.197, 3.532, 24.102], [8.4, 3.666, 16.612], [4.003, 1.735, 20.552], [0.166, 7.032, 22.71], [5.418, 7.034, 22.713], [2.665, 3.406, 20.385], [3.944, 3.533, 24.097], [5.091, 5.282, 24.525], [4.141, -0.106, 18.807], [5.371, 8.689, 19.168], [7.025, 7.133, 18.691], [6.531, 1.784, 23.003], [2.65, 1.781, 24.466], [2.652, 5.284, 24.468], [-0.156, 5.282, 24.523], [9.197, 7.032, 24.102], [9.399, 9.59, 13.55], [8.038, 6.932, 20.431], [2.694, 7.029, 22.511], [2.416, 8.654, 17.572], [6.749, 8.715, 20.816], [7.942, 3.531, 22.52], [6.532, 5.284, 23.005], [5.091, 8.785, 24.524], [2.83, 0.007, 20.445], [1.06, 6.951, 19.064], [1.312, 0.098, 16.068], [6.049, 0.547, 15.572], [3.437, 7.769, 15.93], [5.325, 5.383, 18.01], [8.984, 4.034, 14.798], [6.686, 3.45, 18.688], [1.882, 3.341, 16.912], [1.563, 4.591, 17.264], [4.055, 9.915, 15.782], [-0.32, 2.355, 16.564], [4.725, 1.616, 17.064], [0.534, 2.246, 15.468], [8.286, 7.052, 14.646], [9.298, 1.864, 20.506], [8.208, 0.018, 20.225], [0.95, 10.098, 14.109], [9.194, 3.379, 18.522], [5.17, 7.875, 17.223], [9.311, 8.508, 20.035], [6.59, -0.002, 18.819], [1.787, 2.858, 15.612], [8.018, 7.373, 16.419], [6.8, 5.251, 20.864], [2.165, 2.335, 17.869], [4.328, 6.705, 19.397], [4.323, 8.222, 13.366]]}, "run_times": ["melt and quench of 2 cells with the learned potential PET-MAD, 64 runs (170 atoms): 2,174 to 5,826 s each on 4 vCPUs (AMD EPYC, Intel Xeon).", "r²SCAN relaxation, 128 runs (170 atoms): 224 to 2,794 s each on 16 vCPUs (AMD EPYC, Intel Xeon).", "HSE06 single point, 4 runs (170 atoms): 547 to 1,471 s each on 16 vCPUs (AMD EPYC, Intel Xeon)."]}